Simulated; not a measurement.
{"series": "On ZnF₂(110) with one added ZnF₂ unit, MCl₄ hands one Cl to one Zn atom, and leaves with one of the surface's halogen atoms", "what_changes": "the central atom M", "about": "These values are gathered from the members' own records, and the series may have further members that aren't given here. A pair of members is compared in the methods that have both. The methods disagree on it if two put it in opposite orders, each by more than any stated margin, and it's otherwise too close to tell if one is within that margin. Signs are counted likewise. A percentage is null where the mean size is within the margin. Agreement between methods doesn't show that they're right.", "quantities": [{"quantity": "the adsorption energy, in eV", "methods_and_checks": ["A model of a step in thermal atomic layer etching. Materials and reagents are varied systematically, so this pair needn't be a known or workable etch. A star marks what is bound to the surface. Each gas is the one written molecule, though some would condense or form dimers, as those of Al and Ga do strongly. Plane-wave PAW DFT on slabs in the DFT code, with no zero-point terms. A learned potential proposed the structures, r²SCAN+rVV10 converged them, and any other method is a single point on those. This sort missed our check against the temperatures at which chlorosilanes begin to exchange Cl for F on fluoride powders, which tests only an order. Over 14 cases, the path's highest point over the free reagent in r²SCAN+rVV10 put 16 of 22 like pairs (73%) in the measured order, where the mark was 75% and chance gives 50%. No other reagent or sort of surface was tested. Si(CH₃)₄, which doesn't react, lay above SiCl₄ on 5 of the 5 fluorides that have both values, where the mark was 5 of 6. No single step's measured barrier was found. RPBE has no dispersion term, so can put a state that dispersion binds, as it does a large adsorbed molecule, far too high. The methods' agreement is therefore also counted without it. A search with twice the effort and another seed led DFT to a highest saddle or a product over 0.1 eV lower in 8 of 28 repeated cases (by up to 1.19 eV), and to another sort of outcome in 3. On bare oxides alone, it found a lower one in 4 of 7. "], "members": [{"member": "Si", "note": "F* + SiCl₄ → Cl* + SiFCl₃. Its own record lists a doubt.", "r²SCAN+rVV10": -0.81, "HSE06-D3(BJ)": -0.74, "rev-vdW-DF2": -0.59, "RPBE": 0.39, "ωB97M-V": -0.73}, {"member": "Ti", "note": "F* + TiCl₄ → Cl* + TiFCl₃. The gas is bound as an adduct, by its Ti to the surface's F. Its own record lists a doubt.", "r²SCAN+rVV10": -1.76, "HSE06-D3(BJ)": -1.74, "rev-vdW-DF2": -1.45, "RPBE": -0.47, "ωB97M-V": -1.68}], "agreement": {"margin": 0.03, "all methods but RPBE": {"on_each_member's_sign": {"agree": 2, "disagree": 0}, "on_each_pair's_order": {"agree": 1, "disagree": 0}}, "all methods": {"on_each_member's_sign": {"agree": 1, "disagree": 1}, "on_each_pair's_order": {"agree": 1, "disagree": 0}}, "HSE06-D3(BJ) against r²SCAN+rVV10": {"on_each_member's_sign": {"agree": 2, "disagree": 0}, "on_each_pair's_order": {"agree": 1, "disagree": 0}, "mean_difference": 0.045, "mean_absolute_difference_as_percent_of_the_mean_size": 3.5, "mean_absolute_difference_in_changes_between_members_as_percent_of_their_mean_size": 5.3}, "rev-vdW-DF2 against r²SCAN+rVV10": {"on_each_member's_sign": {"agree": 2, "disagree": 0}, "on_each_pair's_order": {"agree": 1, "disagree": 0}, "mean_difference": 0.265, "mean_absolute_difference_as_percent_of_the_mean_size": 20.6, "mean_absolute_difference_in_changes_between_members_as_percent_of_their_mean_size": 9.5}, "ωB97M-V against r²SCAN+rVV10": {"on_each_member's_sign": {"agree": 2, "disagree": 0}, "on_each_pair's_order": {"agree": 1, "disagree": 0}, "mean_difference": 0.08, "mean_absolute_difference_as_percent_of_the_mean_size": 6.2, "mean_absolute_difference_in_changes_between_members_as_percent_of_their_mean_size": 0.0}, "RPBE against r²SCAN+rVV10": {"on_each_member's_sign": {"agree": 1, "disagree": 1}, "on_each_pair's_order": {"agree": 1, "disagree": 0}, "mean_difference": 1.25, "mean_absolute_difference_as_percent_of_the_mean_size": 96.9, "mean_absolute_difference_in_changes_between_members_as_percent_of_their_mean_size": 9.5}}}, {"quantity": "the reaction energy, in eV", "methods_and_checks": ["A model of a step in thermal atomic layer etching. Materials and reagents are varied systematically, so this pair needn't be a known or workable etch. A star marks what is bound to the surface. Each gas is the one written molecule, though some would condense or form dimers, as those of Al and Ga do strongly. Plane-wave PAW DFT on slabs in the DFT code, with no zero-point terms. A learned potential proposed the structures, r²SCAN+rVV10 converged them, and any other method is a single point on those. This sort missed our check against the temperatures at which chlorosilanes begin to exchange Cl for F on fluoride powders, which tests only an order. Over 14 cases, the path's highest point over the free reagent in r²SCAN+rVV10 put 16 of 22 like pairs (73%) in the measured order, where the mark was 75% and chance gives 50%. No other reagent or sort of surface was tested. Si(CH₃)₄, which doesn't react, lay above SiCl₄ on 5 of the 5 fluorides that have both values, where the mark was 5 of 6. No single step's measured barrier was found. RPBE has no dispersion term, so can put a state that dispersion binds, as it does a large adsorbed molecule, far too high. The methods' agreement is therefore also counted without it. A search with twice the effort and another seed led DFT to a highest saddle or a product over 0.1 eV lower in 8 of 28 repeated cases (by up to 1.19 eV), and to another sort of outcome in 3. On bare oxides alone, it found a lower one in 4 of 7. "], "members": [{"member": "Si", "note": "F* + SiCl₄ → Cl* + SiFCl₃. The surface after is in the lowest form that was found with the ligand on that atom, and not the path's own. r²SCAN+rVV10 chose that product, and in RPBE the path's own is lower. Its own record lists a doubt.", "r²SCAN+rVV10": -0.95, "rev-vdW-DF2": -0.91, "RPBE": -0.79, "HSE06-D3(BJ)": -0.96, "ωB97M-V": -0.95}, {"member": "Ti", "note": "F* + TiCl₄ → Cl* + TiFCl₃. The surface after is in the lowest form that was found with the ligand on that atom, and not the path's own. r²SCAN+rVV10 chose that product, and in RPBE the path's own is lower. Its own record lists a doubt.", "r²SCAN+rVV10": -0.62, "rev-vdW-DF2": -0.64, "RPBE": -0.58, "HSE06-D3(BJ)": -0.67, "ωB97M-V": -0.66}], "agreement": {"margin": 0.03, "all methods but RPBE": {"on_each_member's_sign": {"agree": 2, "disagree": 0}, "on_each_pair's_order": {"agree": 1, "disagree": 0}}, "all methods": {"on_each_member's_sign": {"agree": 2, "disagree": 0}, "on_each_pair's_order": {"agree": 1, "disagree": 0}}, "rev-vdW-DF2 against r²SCAN+rVV10": {"on_each_member's_sign": {"agree": 2, "disagree": 0}, "on_each_pair's_order": {"agree": 1, "disagree": 0}, "mean_difference": 0.01, "mean_absolute_difference_as_percent_of_the_mean_size": 3.8, "mean_absolute_difference_in_changes_between_members_as_percent_of_their_mean_size": 18.2}, "HSE06-D3(BJ) against r²SCAN+rVV10": {"on_each_member's_sign": {"agree": 2, "disagree": 0}, "on_each_pair's_order": {"agree": 1, "disagree": 0}, "mean_difference": -0.03, "mean_absolute_difference_as_percent_of_the_mean_size": 3.8, "mean_absolute_difference_in_changes_between_members_as_percent_of_their_mean_size": 12.1}, "ωB97M-V against r²SCAN+rVV10": {"on_each_member's_sign": {"agree": 2, "disagree": 0}, "on_each_pair's_order": {"agree": 1, "disagree": 0}, "mean_difference": -0.02, "mean_absolute_difference_as_percent_of_the_mean_size": 2.5, "mean_absolute_difference_in_changes_between_members_as_percent_of_their_mean_size": 12.1}, "RPBE against r²SCAN+rVV10": {"on_each_member's_sign": {"agree": 2, "disagree": 0}, "on_each_pair's_order": {"agree": 1, "disagree": 0}, "mean_difference": 0.1, "mean_absolute_difference_as_percent_of_the_mean_size": 12.7, "mean_absolute_difference_in_changes_between_members_as_percent_of_their_mean_size": 36.4}}}]}